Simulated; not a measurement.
{"formula": "Ta3Sn", "space_group": "Pm-3n", "property": "vacancy", "of": {"defect": "Sn vacancy", "ends_as": "Ta on Sn's site beside a vacancy of Ta", "charge": 0}, "method": {"name": "r²SCAN supercell, relaxed in a fixed cell", "program": "dft", "known_error": "In 25 pure metals the vacancy's energy was 0.3 eV from the measured one on average and up to 1.1 eV off; no alloy or metallic compound was checked, and of magnetic compounds only two oxides, whose O vacancies were 0.3 and 0.9 eV too high."}, "notes": ["It is in a supercell of 64 atoms that repeats every 10.6 Å.", "In the compound the chemical potential of Sn is at most its element's, and wherever it is lower, the vacancy costs less by as much.", "The values leave out spin–orbit coupling."], "values": {"formation_energy_with_its_atom_put_in_its_element_eV": 2.52, "the_same_with_no_atom_moved_eV": 4.74, "element_as": "grey Sn (space group Fd-3m)", "change_of_net_moment_muB": 0.0}, "structure": {"cell": {"a": 5.293}, "sites": [["Ta", "6c", 0.25, 0, 0.5], ["Sn", "2a", 0, 0, 0]], "relaxed_in": "r²SCAN", "starting_structure": "a measured one from the Crystallography Open Database"}, "ground_state": {"method": "r²SCAN", "program": "dft", "energy_above_hull_meV_per_atom": 0, "magnetic_order": "none"}, "notes_on_the_results": {"notes": ["Relaxing moves the nearest atoms: 12 Ta by up to 2.92 Å inwards. One Ta atom moves into the empty site and leaves its own, so the defect is an antisite beside a vacancy of Ta. The distances that shorten by 0.4 Å or more, to under 3.6 Å, are 1 Ta–Ta from 5.29 to 2.89 Å, 4 Ta–Ta from 4.95 to 2.92 Å and 1 Ta–Ta from 5.92 to 2.97 Å.", "A learned potential (PET-OMat) gave DFT its first guess. It also pushed the atoms around this vacancy to look for other minima, and the lowest that it reached in that way led DFT to the form that counts. Such a search can miss a still lower one. Also relaxed: the same site from the undistorted crystal, 2.11 eV higher (its largest move is Ta's 0.06 Å)."]}, "run_times": {"this_property": ["The learned potential PET-OMat, relaxations of a supercell with a vacancy (63 atoms, 1 defect position): 40 s on 16 vCPUs (AMD EPYC).", "r²SCAN relaxation in a fixed cell, 3 runs (3×3×3 k-mesh): from 63 s (63 atoms, 4 steps) to 7.5 min (63 atoms, 7 steps) on 16 vCPUs (AMD EPYC), summing to 14 min.", "r²SCAN single point, 6 runs (63 atoms): from 35 s (3×3×3 k-mesh) to 12 min (3×3×3 k-mesh, spin-polarised) on 16 vCPUs (AMD EPYC), summing to 30 min.", "r²SCAN single point, 2 runs (8 atoms): 4 s (6×6×6 k-mesh) and 7 s (1,024 k-points) on 4 vCPUs (AMD EPYC).", "Together these used 12 vCPU-hours.", "Its runs, timed or not, include those on the perfect crystal, but not any shared ones behind its element's energy."]}}